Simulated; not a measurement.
{"formula": "PbAm2Si2S8", "space_group": "Cc", "property": "electric field gradients and quadrupole couplings", "method": {"name": "r²SCAN", "program": "dft", "known_error": "In our tests on 74 crystals, none a known magnet or with a U, 83 quadrupole couplings lay typically 10% from the measured ones, but small ones can be far off, and in four salts with nearly degenerate d orbitals Fe's Mössbauer splittings were mostly 1.6 to 3 times too large."}, "notes": ["The gradients are for atoms at rest. Vzz is the tensor's principal value of largest size. A coupling is the size of eQVzz/h, for the isotope's tabulated quadrupole moment Q (Stone, IAEA, INDC(NDS)-0833, 2021). A site's number counts its element's sites in the structure's order.", "Spin–orbit coupling is left out, which can move the gradients at and beside Pb and Am. In our tests it moved some heavy elements' by next to nothing, and Bi's in Bi₂Se₃ by over half.", "We haven't compared a gradient at Pb with measurement, so the known error doesn't cover it.", "The gradients are those of the magnetic state, whose order, uneven filling of the orbitals or slight distortion can give a site a gradient or an asymmetry that the structure's symmetry forbids. Where it makes a site's atoms differ, the largest is given. An NQR line leaves out the hyperfine field of that order, which would split it.", "The remaining notes are on the crystal's structure and ground state.", "Nearly all the compounds of Am from which the hull is built are copies of like elements' compounds, so a missing competing phase is likelier than usual.", "A partly filled 5f shell has several states in r²SCAN, and a calculation can end in one that is up to 0.1 eV per atom above the lowest, with another gap and another ranking of the magnetic orders. In our tests against measurement, r²SCAN bound trivalent americium too weakly, by about 0.8 eV for each Am atom, and tetravalent by 0.4. So it can make americium divalent where it really isn't.", "The ground state's moments on americium are the spins alone, without the orbital moments that spin–orbit coupling brings. In trivalent americium, the usual kind, the orbital moment cancels the spin, so americium may really have no moment.", "r²SCAN puts the filled 5f levels of americium too high and the empty ones too low, so the real gap may be much wider than r²SCAN's.", "r²SCAN can choose the wrong magnetic order, or give one to a crystal that really has none."], "caution": "Some of these results are doubtful; see the notes after them.", "structure": {"cell": {"a": 15.425, "b": 9.115, "c": 10.079, "beta": 118.94}, "sites": [["Pb", "4a", 0, 0.0824, 0], ["Am", "4a", 0.1637, 0.4453, 0.4859], ["Am", "4a", 0.3172, 0.0995, 0.9872], ["Si", "4a", 0.072, 0.266, 0.7154], ["Si", "4a", 0.2526, 0.2385, 0.2631], ["S", "4a", 0.0933, 0.0556, 0.8166], ["S", "4a", 0.109, 0.3299, 0.1726], ["S", "4a", 0.219, 0.3493, 0.7972], ["S", "4a", 0.2492, 0.0197, 0.1899], ["S", "4a", 0.3214, 0.2402, 0.5029], ["S", "4a", 0.3262, 0.3665, 0.1703], ["S", "4a", 0.4931, 0.0957, 0.2869], ["S", "4a", 0.4959, 0.2352, 0.975]], "relaxed_in": "r²SCAN", "starting_structure": "a guess, made by putting other elements into another crystal's structure, with its cell estimated from like compounds, by learned potentials and a fit to DFT's volumes"}, "values": {"sites": {"Pb": {"Vzz_1e21_V_per_m2": 17.3, "asymmetry": 0.57}, "Am1": {"Vzz_1e21_V_per_m2": null}, "Am2": {"Vzz_1e21_V_per_m2": null}, "Si1": {"Vzz_1e21_V_per_m2": 1.06, "asymmetry": 0.13}, "Si2": {"Vzz_1e21_V_per_m2": 0.62, "asymmetry": 0.33}, "S1": {"Vzz_1e21_V_per_m2": 7.19, "asymmetry": 0.18, "Vzz_axis": "towards a neighbouring Si", "isotope": "33S", "quadrupole_coupling_size_MHz": 12.1, "highest_NQR_line_MHz": 6.06}, "S2": {"Vzz_1e21_V_per_m2": 6.82, "asymmetry": 0.44, "Vzz_axis": "towards a neighbouring Si", "isotope": "33S", "quadrupole_coupling_size_MHz": 11.4, "highest_NQR_line_MHz": 5.9}, "S3": {"Vzz_1e21_V_per_m2": 7.69, "asymmetry": 0.35, "Vzz_axis": "towards a neighbouring Si", "isotope": "33S", "quadrupole_coupling_size_MHz": 12.9, "highest_NQR_line_MHz": 6.58}, "S4": {"Vzz_1e21_V_per_m2": 8.71, "asymmetry": 0.55, "Vzz_axis": "towards a neighbouring Si", "isotope": "33S", "quadrupole_coupling_size_MHz": 14.6, "highest_NQR_line_MHz": 7.66}, "S5": {"Vzz_1e21_V_per_m2": 7.69, "asymmetry": 0.15, "Vzz_axis": "towards a neighbouring Si", "isotope": "33S", "quadrupole_coupling_size_MHz": 12.9, "highest_NQR_line_MHz": 6.47}, "S6": {"Vzz_1e21_V_per_m2": 7.35, "asymmetry": 0.43, "Vzz_axis": "towards a neighbouring Si", "isotope": "33S", "quadrupole_coupling_size_MHz": 12.3, "highest_NQR_line_MHz": 6.35}, "S7": {"Vzz_1e21_V_per_m2": 9.05, "asymmetry": 0.65, "Vzz_axis": "towards a neighbouring Si", "isotope": "33S", "quadrupole_coupling_size_MHz": 15.2, "highest_NQR_line_MHz": 8.1}, "S8": {"Vzz_1e21_V_per_m2": 7.82, "asymmetry": 0.17, "Vzz_axis": "towards a neighbouring Si", "isotope": "33S", "quadrupole_coupling_size_MHz": 13.1, "highest_NQR_line_MHz": 6.59}}}, "ground_state": {"method": "r²SCAN", "program": "dft", "energy_above_hull_meV_per_atom": 0, "magnetic_order": "ferromagnetic"}, "notes_on_the_results": {"notes": ["In 10²¹ V/m², Vzz comes out as −18.3 (asymmetry 0.97) at Am1 and −23.5 (asymmetry 0.69) at Am2. That isn't given as a value, since the f shell may be partly filled, and this calculation can't be relied on for which of its orbitals are filled.", "By Löwdin's projections, S4's p orbital along the axis of Vzz holds 1.37 electrons, and the two across it 1.62 each on average; S7's p orbital along the axis of Vzz holds 1.36 electrons, and the two across it 1.63 each on average; S8's p orbital along the axis of Vzz holds 1.38 electrons, and the two across it 1.64 each on average. These counts move charge from anions to cations, so they compare only between sites with like neighbours, and to about 0.03 electron. In our tests such counts followed large changes of a gradient, but not always those of about 10%.", "Where the asymmetry is near 1, Vzz's sign and axis say little."]}, "run_times": {"this_property": ["r²SCAN single point with electric field gradients (26 atoms, 72 k-points, spin-polarised): 2.7 min on 16 vCPUs (Intel Xeon).", "r²SCAN single point (26 atoms, 72 k-points, spin-polarised): 3.7 min on 16 vCPUs (Intel Xeon).", "Together these used 1.7 vCPU-hours."]}}